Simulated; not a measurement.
{"formula": "NiIn6Bi2", "space_group": "P-62m", "property": "band gap", "method": {"name": "HSE06, without phonons or spin–orbit coupling, but for the values that name the coupling", "program": "dft", "known_error": "In our tests HSE06 closed several narrow gaps, of up to 0.3 eV, and an optical one of 0.75 eV. A zero can also be false where the real crystal has a lower symmetry."}, "values": {"band_gap_eV": 0.0, "band_gap_with_spin_orbit_eV": 0.0}, "structure": {"cell": {"a": 7.911, "c": 4.196}, "sites": [["Ni", "1a", 0, 0, 0], ["In", "3f", 0.3494, 0, 0], ["In", "3g", 0.7725, 0, 0.5], ["Bi", "2d", "1/3", "2/3", 0.5]], "relaxed_in": "r²SCAN+rVV10", "starting_structure": "a calculated one from the Alexandria database"}, "ground_state": {"method": "r²SCAN+rVV10", "program": "dft", "energy_above_hull_meV_per_atom": 87, "band_gap_eV": 0.0, "band_gap_with_spin_orbit_eV": 0.0, "magnetic_order": "none"}, "notes_on_the_results": {"notes": ["When HSE06 is made self-consistent with spin–orbit coupling, there is still no gap."]}, "run_times": {"this_property": ["HSE06 single point with band energies (9 atoms, 112 k-points, bands at 6 k-points): 47 s on 16 vCPUs (AMD EPYC).", "r²SCAN+SOC single point with band energies (9 atoms, 200 k-points, with a search for the band edges over many further k-points): 27 s on 16 vCPUs (Intel Xeon).", "HSE06+SOC single point with band energies (9 atoms, 112 k-points, bands at 3 k-points): 5.5 min on 32 vCPUs (AMD EPYC).", "r²SCAN single point, 2 runs (9 atoms): 6 s (54 k-points) and 15 s (588 k-points) on 4 vCPUs (AMD EPYC).", "r²SCAN single point with band energies (9 atoms, 250 k-points, bands at 120 k-points): 10 s on 16 vCPUs (AMD EPYC).", "Together these used 3.3 vCPU-hours."]}}